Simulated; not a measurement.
{"formula": "Li", "space_group": "Im-3m", "property": "sound speeds, the Debye temperature, and rough estimates of the thermal conductivity", "method": {"name": "Christoffel's equation for sound, starting from the crystal as relaxed in PBEsol", "program": "dft", "run_in": "PBEsol", "by_quantity": ["Debye temperature, longitudinal speed of sound, transverse speed of sound: PBEsol, from the elastic constants"], "in_general": "The elastic constants, from strained cells in the ground state's own method, give the speeds and the Debye temperature. Cahill's model gives the conductivity of a glass, and Slack's formula a rough one for the crystal, with no scattering calculated and the anharmonicity guessed from Poisson's ratio. In our test on 51 measured crystals, with r²SCAN's elastic constants, Slack's was typically off by a factor of 2.6, either way. The ground state's own program gives the stresses. Our own scripts fit the elastic constants to them, and apply the published formulas."}, "values": {"longitudinal_sound_speed_of_a_polycrystal_in_km/s": 5.87, "shear_sound_speed_of_a_polycrystal_in_km/s": 2.8, "Debye_mean_of_the_sound_speeds_in_km/s": 2.78, "highest_sound_speed_in_any_direction_in_km/s": 7.1, "lowest_sound_speed_in_any_direction_in_km/s": 1.19, "acoustic_impedance_of_a_polycrystal_in_MRayl": 3.3, "Debye_temperature_from_the_elastic_constants_in_K": 303, "least_lattice_thermal_conductivity_at_300_K_by_Cahill's_model_in_W/(m_K)": 0.77, "lattice_thermal_conductivity_at_300_K_by_Slack's_formula_in_W/(m_K)": null}, "structure": {"cell": {"a": 3.434}, "sites": [["Li", "2a", 0, 0, 0]], "relaxed_in": "PBEsol", "starting_structure": "a measured one from the Crystallography Open Database"}, "notes_on_the_results": {"notes": ["Sound, from the elastic constants by the DFT code's PBEsol: in a polycrystal 5.87 km/s lengthwise and 2.80 in shear, from a bulk modulus of 13.7 GPa, a shear modulus of 4.5 GPa and a density of 0.57 g/cm³. Its acoustic impedance is 3.3 MRayl.", "The three waves' speeds in km/s are 5.09, 4.45 and 4.45 along a. Over all directions they range from 1.19 to 7.10.", "Debye temperature: 303 K, from a mean speed of 2.78 km/s, which is over the single crystal's directions and weights the slowest waves most.", "Cahill's model gives 0.77 W/(m K) at 300 K for the conductivity that its lattice would have as a glass, which is roughly the least that it could have.", "In PBEsol it is a metal, whose electrons carry and scatter heat, so Slack's estimate is left out."]}, "run_times": {"this_calculation": ["PBEsol relaxation in a fixed cell for the elastic constants, 2 runs (1 atom, 27×27×27 k-mesh, 1 step): 3 s each on 4 vCPUs (AMD EPYC)."]}}